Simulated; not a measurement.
{"formula": "Cr2Pd9Ag", "space_group": "P4/mmm", "property": "magnetocrystalline anisotropy and orbital moments", "method": {"name": "r²SCAN with spin–orbit coupling, in the projected form, by second variation, summed by tetrahedra", "program": "dft", "known_error": "On 20 ferromagnetic metals in our tests, given their measured structures and orders, it had the measured easy direction for 16 and the anisotropy constant within a factor of two for 10, but another order can reverse its sign. r²SCAN has no unique form for spins that can tilt. On 60 random magnets with small cells, in the DFT code but with smearing, older PAW data and coarser k-meshes, the spin–orbit part in its multicollinear form, which we trust less, differed from the projected form's by a median of 21%, and had the other sign for 6. In the projected form, second variation came within 10% of self-consistent runs for 56 of the 58 of those that had both."}, "notes": ["The anisotropy is for 0 K, and includes the dipolar energy. We haven't tested the orbital moments against measurements.", "The remaining notes are on the crystal's structure and ground state.", "r²SCAN puts the magnetic metals Cr, Fe and Co too low in energy beside many of their compounds, so one that has been made can seem unstable, most of all where that element is among its competing phases.", "r²SCAN can give a metal moments that are too large, or that the real one lacks, and can choose the wrong order."], "values": {"anisotropy_constant_MJ_per_m3": -0.49, "anisotropy_energy_meV_per_magnetic_atom": -0.27, "easy_plane_at_right_angles_to": "c", "direction_is_clear_of_the_k_point_error": true, "orbital_moments_μB": {"spins along c": {"Cr": 0.026}, "spins along a": {"Cr": 0.03}}}, "structure": {"cell": {"a": 3.915, "c": 11.725}, "sites": [["Cr", "2g", 0, 0, 0.3342], ["Pd", "1c", 0.5, 0.5, 0], ["Pd", "2e", 0, 0.5, 0.5], ["Pd", "2h", 0.5, 0.5, 0.3367], ["Pd", "4i", 0, 0.5, 0.1732], ["Ag", "1a", 0, 0, 0]], "relaxed_in": "r²SCAN", "starting_structure": "a calculated one from the Alexandria database"}, "ground_state": {"method": "r²SCAN", "program": "dft", "energy_above_hull_meV_per_atom": 5, "magnetic_order": "antiferromagnetic"}, "notes_on_the_results": {"notes": ["In the calculated order, spins are opposed in all of the Cr–Cr pairs at 3.89 Å and in all at 3.91 Å. The real crystal's pattern can be another.", "Spin–orbit coupling is added to the collinear state by second variation. In r²SCAN the spin moments within atomic spheres are Cr ±3.36 μB.", "The spins lie in the plane at right angles to c. Along c they cost 0.273 meV per magnetic atom more, so K = −0.49 MJ/m³, to within about 0.09 from the k-points and how they are summed.", "In meV per magnetic atom, the energy along a less that along c is made of −0.185 from spin–orbit coupling in second variation with smearing, −0.097 from removing the smearing and +0.010 from the dipolar fields between the atoms (without a sample's shape). Half the change in each element's spin–orbit energy is Cr +0.030, Pd −0.220, Ag −0.024. That splits what two elements cause together equally between them, and would add up to the first part if second order were exact. The shares leave out what removing the smearing adds, so they are at best a rough guide to which element causes the anisotropy.", "Orbital moments are means over a site's atoms, projected on orthogonalised (Löwdin) atomic orbitals, in second variation, and positive where parallel to the atom's spin.", "The dipolar part is summed over the spin density of the run without spin–orbit coupling. It leaves out each atom's field on itself, taking an atom to be all the points that lie nearest to it. With touching spheres as the atoms, it would be +0.009 meV per magnetic atom, in place of +0.010.", "In its projected form, r²SCAN sees the spin density only along the direction that is being tested, so a tilt of the spins away from that direction has no exchange field.", "The finest k-mesh has 3,456 points. The directions' energies are summed on it by tetrahedra, which have no smearing but converge more slowly with the k-mesh. The density, the spin and orbital moments and the elements' shares have a Gaussian smearing of 0.1 eV. The PAW data and the cutoff, of 528 eV, are the defaults of the DFT code."]}, "run_times": {"this_property": ["r²SCAN single point (24 atoms, 128 k-points, spin-polarised): 34 s on 8 vCPUs (Intel Xeon).", "NumPy and SciPy, dipolar sum over the spin density: 11 s on 8 vCPUs (Intel Xeon).", "r²SCAN single point with force-theorem magnetic anisotropy, continued from the converged state, 3 runs (24 atoms, 128 k-points, spin-polarised): from 2.0 min to 20 min (3,456-point k-mesh for the non-self-consistent bands) on 8 vCPUs (Intel Xeon), summing to 28 min.", "Together these used 3.8 vCPU-hours."]}}